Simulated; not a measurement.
{"formula": "CoRh2Ir9", "space_group": "P4/mmm", "property": "plasma frequency and Fermi velocity", "method": {"name": "r²SCAN", "program": "The DFT code and BoltzTraP2 26.3.1", "known_error": "In our tests on 28 metals, its plasma frequencies missed the measured ones by 13% in the median and were mostly too high, most of all in the magnets Fe and FeSn, at 1.7 and 2.6 times the measured."}, "notes": ["The sums over the Fermi surface are at 300 K, without spin–orbit coupling, averaged over magnetic domains. The plasma frequency is Drude's, unscreened. All electrons are taken to have one mean free path λ, which isn't calculated. Correlations that make electrons heavier are left out.", "These are the figures of the magnetic order that is given, and can change much with that order.", "The remaining notes are on the crystal's structure and ground state.", "r²SCAN puts the magnetic metals Cr, Fe and Co too low in energy beside many of their compounds, so one that has been made can seem unstable, most of all where that element is among its competing phases.", "r²SCAN can give a metal moments that are too large, or that the real one lacks, and can choose the wrong order."], "caution": "Some of these results are doubtful; see the notes after them.", "values": {"plasma_frequency_eV": 5.09, "rms_fermi_velocity_1e5_m_per_s": 3.77, "resistivity_times_mean_free_path_1e-16_ohm_m2": 7.96, "lowest_plasma_frequency_eV": 4.48, "highest_plasma_frequency_eV": 5.37, "resistivity_times_mean_free_path_along_best_axis_1e-16_ohm_m2": 7.35, "resistivity_times_mean_free_path_along_worst_axis_1e-16_ohm_m2": 9.54}, "structure": {"cell": {"a": 3.82, "c": 11.432}, "sites": [["Co", "1a", 0, 0, 0], ["Rh", "2g", 0, 0, 0.3317], ["Ir", "1c", 0.5, 0.5, 0], ["Ir", "2e", 0, 0.5, 0.5], ["Ir", "2h", 0.5, 0.5, 0.3327], ["Ir", "4i", 0, 0.5, 0.164]], "relaxed_in": "r²SCAN", "starting_structure": "a calculated one from the Alexandria database"}, "ground_state": {"method": "r²SCAN", "program": "dft", "energy_above_hull_meV_per_atom": 25, "magnetic_order": "antiferromagnetic"}, "notes_on_the_results": {"notes": ["The plasma frequency is 5.37 eV in the ab plane and 4.48 along c, with a root mean square of 5.09. On their own k-mesh, these sums have 0.97 states per eV and atom at the Fermi level.", "The resistivity times λ is 7.35 × 10⁻¹⁶ Ω m² in the ab plane and 9.54 along c, with a harmonic mean of 7.96.", "These figures aren't quite converged: between the two densest k-meshes that were used, the lowest, the middle and the highest plasma frequency differ by 0.15, 0.19 and 0.14 eV, and their root mean square by 3%.", "A check of the slopes at some points suggests that the interpolation makes the plasma frequency about 3% too low."]}, "run_times": {"this_property": ["r²SCAN single point with band energies, 93 runs (24 atoms, 320 k-points, spin-polarised): from 80 s (bands at 55 k-points) to 7.3 min (bands at 241 k-points) on 16 vCPUs, summing to 4.1 h.", "BoltzTraP2, band interpolation and Boltzmann transport, 5 runs (24 atoms, 44 bands): from 7 s (55 irreducible k-points) to 43 s (1,921 irreducible k-points) on 4 vCPUs (AMD EPYC), summing to 81 s.", "BoltzTraP2, band interpolation and Boltzmann transport, 2 runs (24 atoms, 44 bands): 2.5 min (5,016 irreducible k-points) and 17 min (10,856 irreducible k-points) on 32 vCPUs (AMD EPYC).", "Together these used 77 vCPU-hours."]}}